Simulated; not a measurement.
{"formula": "HfZn2", "space_group": "Fd-3m", "property": "sound speeds, the Debye temperature, and rough estimates of the thermal conductivity", "method": {"name": "Christoffel's equation for sound, starting from the crystal as relaxed in BLYP", "program": "dft", "run_in": "BLYP", "by_quantity": ["Debye temperature, longitudinal speed of sound, transverse speed of sound: BLYP, from the elastic constants"], "in_general": "The elastic constants, from strained cells in the ground state's own method, give the speeds and the Debye temperature. Cahill's model gives the conductivity of a glass, and Slack's formula a rough one for the crystal, with no scattering calculated and the anharmonicity guessed from Poisson's ratio. In our test on 51 measured crystals, with r²SCAN's elastic constants, Slack's was typically off by a factor of 2.6, either way. The ground state's own program gives the stresses. Our own scripts fit the elastic constants to them, and apply the published formulas."}, "values": {"longitudinal_sound_speed_of_a_polycrystal_in_km/s": 3.96, "shear_sound_speed_of_a_polycrystal_in_km/s": 2.1, "Debye_mean_of_the_sound_speeds_in_km/s": 2.35, "highest_sound_speed_in_any_direction_in_km/s": 3.97, "lowest_sound_speed_in_any_direction_in_km/s": 2.07, "acoustic_impedance_of_a_polycrystal_in_MRayl": 39.2, "Debye_temperature_from_the_elastic_constants_in_K": 270, "least_lattice_thermal_conductivity_at_300_K_by_Cahill's_model_in_W/(m_K)": 0.64, "lattice_thermal_conductivity_at_300_K_by_Slack's_formula_in_W/(m_K)": null}, "structure": {"origin_choice": 2, "cell": {"a": 7.46}, "sites": [["Hf", "8a", 0.125, 0.125, 0.125], ["Zn", "16d", 0.5, 0.5, 0.5]], "relaxed_in": "BLYP", "starting_structure": "a measured one from the Crystallography Open Database"}, "notes_on_the_results": {"notes": ["Sound, from the elastic constants by the DFT code's BLYP: in a polycrystal 3.96 km/s lengthwise and 2.10 in shear, from a bulk modulus of 96.8 GPa, a shear modulus of 43.6 GPa and a density of 9.90 g/cm³. Its acoustic impedance is 39.2 MRayl.", "The three waves' speeds in km/s are 3.93, 2.12 and 2.12 along a. Over all directions they range from 2.07 to 3.97.", "Debye temperature: 270 K, from a mean speed of 2.35 km/s, which is over the single crystal's directions and weights the slowest waves most.", "Cahill's model gives 0.64 W/(m K) at 300 K for the conductivity that its lattice would have as a glass, which is roughly the least that it could have.", "In BLYP it is a metal, whose electrons carry and scatter heat, so Slack's estimate is left out."]}, "run_times": {"this_calculation": ["BLYP relaxation in a fixed cell for the elastic constants, 3 runs (6 atoms, 13×13×13 k-mesh, spin-polarised): from 7 s (1 step) to 49 s (3 steps) on 16 vCPUs (AMD EPYC), summing to 97 s."]}}